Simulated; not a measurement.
{"title": "F• breaking the Ge–Ge back bond of (*Ge)₂GeF₂, on Ge(100)-(2×1), with one H on each dimer atom (after 1 HF)", "sort": "a radical's attack on a back bond", "process": "chemical etching, by neutral molecules or atoms in a vacuum, with no ions, light or solvent", "equation": "(*Ge)₂GeF₂ + F(g) → (*Ge)GeF₃ + *Ge•", "notation": "A star marks an atom that is bound to the rest of the solid, a dot a dangling bond, and (g) one molecule or atom in the gas.", "surface": "Ge(100)-(2×1), with one H on each dimer atom. On the reacting Ge atom, F took the place of H. The surface had already been through (*Ge)₂(*GeH)GeF + HF(g) → (*Ge)₂GeF₂ + *GeH₂. Each earlier step gave the lowest such product that a search found, whatever its barrier.", "molecules": ["F, fluorine atom"], "series": [{"series": "A radical breaks one of a surface atom's bonds (the etchant: F; the atom's end groups: F₂; the atom's bonds to the solid: 2; the atom that the radical attacks: the reacting one; the earlier steps: 1 × HF; the kind of bond: one to the solid)", "what_changes": "the surface and its site, and where an atom has unlike bonds the one that breaks", "here": "Ge(100)-(2×1), with one H on each dimer atom; site 1; (*Ge)₂GeF₂; bond to *Ge (a back bond)"}, {"series": "A radical breaks one of a surface atom's bonds (the etchant: F; the surface: Ge(100)-(2×1), with one H on each dimer atom; the site: 1; the atom's end groups at first: F; the atom that the radical attacks: the reacting one; the kind of bond: one to the solid; the earlier steps' gas: HF)", "what_changes": "the number of earlier steps on that atom, and where an atom has unlike bonds the one that breaks", "here": "1, (*Ge)₂GeF₂, bond to *Ge (a back bond)"}, {"series": "A radical breaks one of a surface atom's bonds (the etchant: X; the surface: Ge(100)-(2×1), with one H on each dimer atom; the site: 1; the bond: to *Ge (a back bond); the atom's end groups: X₂; the atom's bonds to the solid: 2; the atom that the radical attacks: the reacting one; the earlier steps: 1 × HX)", "what_changes": "the halogen X", "here": "F"}], "method": {"slab": "The slab was cut from the bulk crystal, with 7 atomic layers and an H-capped back. The lowest 2 layers and their H are held. For this record DFT relaxed all but the 32 held atoms of the slab's 82 (Ge₅₆H₂₄F₂), in a periodic cell of 11.31 by 11.31 Å at 90° (1.28 nm²) that is 25 Å high.", "dft": "Plane-wave PAW DFT, with a cutoff of 570 eV (around which the plane waves fade out), a 2×2 mesh of k-points shifted from Γ by 0.5 and 0.5 of a step, Gaussian smearing of 0.01 eV and a dipole correction. Each gas is one molecule in a box, at the same cutoff. Structures were converged on r²SCAN+rVV10's own forces, to 0.03 eV/Å unless a doubt says otherwise, by our optimiser, in which a learned potential only chooses the next point. Each energy is then a single point with a search for lower electronic states, magnetic ones included. The values in HSE06-D3(BJ), rev-vdW-DF2 and RPBE are such single points on r²SCAN+rVV10's structures, and not those methods' own minima or saddles. RPBE has no dispersion term, so can put a state that dispersion binds, as it does a large adsorbed molecule, far too high.", "search": "Paths were searched with the potential PET-MAD (PET-MAD-S 1.6, learned from r²SCAN without spin), with D3(BJ) added. From 2 choices of reacting atoms it relaxed 98 poses with the bonds half made, tried to climb from 6 of them to saddles, and drove the bonds from 26 other starts, and found 30 paths, repeats included. 5 of the lowest paths were then tried in DFT. The record gives one that runs downhill from the gas if there is one, and otherwise the lowest, preferring those without side reactions. Each saddle has a negative curvature in DFT, and was followed down on both sides. A lower path, or another reaction altogether, may exist. Any barrier between the gas and the path's start wasn't searched for in DFT. Beside those counts, a second search from 24 new starts, with another learned potential, offered DFT two further paths. The path that is given came from it. Paths that begin after some other reaction were refused. The lowest product was also sought by a second search, from new starts. Products with no other broken bond were also sought from every side of the bond. In a further try DFT led the etchant to the bond along 5 open lines, which PET-MAD had helped to choose. On a line, one of the etchant's atoms was held near points 0.2 Å apart while the rest relaxed roughly, and was then let go. Saddles were sought freely from the humps of any line that ended as asked. Of 5 starts, 5 gave the step's new bonds with no other change, and none took the etchant to another atom or bond. That gave no whole path that could be used.", "clusters": "A value “on a cluster” is the slab's in HSE06-D3(BJ), plus the named method's less HSE06-D3(BJ)'s on H16F3Ge9, which is cut from each structure around the reacting atoms, with H on its 14 cut bonds. A gas is its own cluster. Those runs are the DFT code's, all-electron and scalar-relativistic, with the functionals in x2c-TZVPPall with added diffuse functions, and with no counterpoise correction. Whatever the cluster leaves out, such as most of a molecule's binding by dispersion, stays the hybrid's. As a test of the cut, the change from r²SCAN+rVV10 to HSE06-D3(BJ) in the reaction energy differs by 0.01 eV between cluster and slab, or 0% of that value.", "zero_point_terms": "They are harmonic, from the vibrations of 10 atoms at and around the reacting bonds, with all the others held.", "warnings": "The optimiser's points go through the program's interface for dynamics, which can warn of a trajectory's energy whenever the search jumps to an unrelated structure. A real change of electronic state at a given structure shows against its single point, and is then listed as a doubt."}, "known_errors": ["For five abstractions of H from silanes and germane by H or Br atoms in the gas, whose measured activation energies are 0.03 to 0.22 eV, r²SCAN+rVV10 and HSE06-D3(BJ) gave no barrier, and CCSD(T) on r²SCAN+rVV10's paths was 67% too low, so all missed our mark. The highest step of one atom's removal didn't predict the measured activation energies of eight whole etches of Si and SiO₂, and missed our mark. Three of those, all by halogens or their atoms, had a stage for which no path to a stable product was found, and the other five were off by 0.8 eV on average (about 80%).", "In a random 44 steps with a whole barrier, a harder search from another seed moved that by a mean 0.04 eV (3%), and lowered no highest saddle by over 0.05 eV, but in two it found only a barrier 0.3 or 0.5 eV (5 or 48%) higher. Of eight with a partial or stray path, it lowered one by 1.05 eV (75% of those barriers' mean). Of 11 with no barrier, it gave a saddle in one. ", "Energies are electronic ones, extrapolated to no smearing, with no zero-point, thermal or entropy terms and no spin–orbit coupling. They hold for this slab and coverage, and the slab's size wasn't varied for this case.", "A surface that earlier steps prepared may not be in its lowest form. "], "doubts": ["Semilocal DFT spreads an unpaired electron too widely, which usually lowers a radical's barriers, and can remove them.", "Some of these results are doubtful; see the notes after them."], "reacting_bonds": {"mechanism_searched": "The radical binds to the reacting Ge atom, and the bond parts. An attack on the bond's other atom is another step.", "site_and_mechanism": "directly", "bonds_to_form": ["Ge49–F83"], "bonds_to_break": ["Ge49–Ge41"]}, "outcome": "One saddle was found on the path. The etchant first binds elsewhere (Ge56–F83), so the path starts from there.", "values": [{"quantity": "barrier, for a part of the step", "definition": "The energy of the saddle less that of the path's start.", "eV": {"r²SCAN+rVV10": 0.19, "HSE06-D3(BJ)": 0.25, "rev-vdW-DF2": 0.13, "RPBE": 0.14, "ωB97M-V on a cluster": null}, "agreement": "The slab's 3 methods with dispersion span 0.12 eV, or 63% of r²SCAN+rVV10's value.", "zero_point_term_to_add_eV": {"r²SCAN+rVV10": -0.01}}, {"quantity": "saddle's energy from the gas, for a part of the step", "definition": "The energy of the saddle less that of the reactants apart. It's negative where the saddle lies below the gas's level.", "eV": {"r²SCAN+rVV10": -2.7, "HSE06-D3(BJ)": -2.23, "rev-vdW-DF2": -3.17, "RPBE": -2.69, "ωB97M-V on a cluster": null}, "agreement": "The slab's 3 methods with dispersion agree on the sign, and span 0.94 eV, or 35% of r²SCAN+rVV10's value. RPBE, without dispersion, has the same sign as r²SCAN+rVV10.", "zero_point_term_to_add_eV": {"r²SCAN+rVV10": 0.03}}, {"quantity": "reverse barrier, for a part of the step", "definition": "The energy of the saddle less that of intermediate 1. Each method takes its own largest such value, among the sound states that it calculated, so in HSE06-D3(BJ) it's from the path's end to the saddle.", "eV": {"r²SCAN+rVV10": 0.56, "HSE06-D3(BJ)": 0.72, "rev-vdW-DF2": 0.45, "RPBE": 0.51, "ωB97M-V on a cluster": null}, "agreement": "The slab's 3 methods with dispersion span 0.27 eV, or 48% of r²SCAN+rVV10's value.", "zero_point_term_to_add_eV": {"r²SCAN+rVV10": -0.01}}, {"quantity": "reaction energy", "definition": "The energy of the path's end less that of the reactants apart. It's negative where the step releases energy. The product is the minimum in which this path ends, and may not be the lowest.", "eV": {"r²SCAN+rVV10": -3.2, "HSE06-D3(BJ)": -2.95, "rev-vdW-DF2": -3.47, "RPBE": -3.03, "ωB97M-V on a cluster": -3.07}, "agreement": "The slab's 3 methods with dispersion agree on the sign, and span 0.52 eV, or 16% of r²SCAN+rVV10's value. RPBE, without dispersion, has the same sign as r²SCAN+rVV10.", "zero_point_term_to_add_eV": {"r²SCAN+rVV10": 0.05}}], "notes": ["Where two minima follow each other on the path, the saddle between them wasn't located. They can differ in conformation or in bonding.", "A separate search over sites and conformers found no product of this equation alone that lies more than 0.05 eV below this path's.", "No rate is given, since the barrier or the vibrations that were calculated don't support one.", "ωB97M-V on a cluster gave no energy for the path's start, the saddle and intermediate 1. A closed shell or a doublet on the cluster can't stand for the slab's spin."], "states": {"about": "All of these are r²SCAN+rVV10's, unless a key names another method. An atom's number is its place in the cell, and a bonded neighbour is any atom within about 1.3 times the sum of the covalent radii, which at a saddle can be a mere contact. Energies count from the surface before the step, with any arriving gas far away. An imaginary wavenumber is from DFT's curvature along a direction that the optimiser's model gave, so its size is a lower limit. Stiff vibrations are the harmonic ones above 1300 cm⁻¹, of the atoms around the reacting bonds alone. Bader's charges are left out where their basins were doubtful, and on a slab with covalent bonds between like atoms, where their signs can mislead. Löwdin's are on another scale, and are too positive by the electrons that their orbitals miss, as their mean shows. Atoms' moments are Hirshfeld's. A slab's gap and edges are those of the whole thin slab at its k-points, surface states and underside included, so they aren't the material's own. Those points omit Γ, so they can overstate even the slab's gap, and serve only to compare states. The dipole is the whole cell's, and is positive where its positive end is on top.", "in_order": [{"state": "the surface before the step", "is": "a minimum", "lengths_Å": {"Ge49–Ge41": 2.44}, "stiff_vibrations_per_cm": [2071], "bonded_neighbours_Å": {"Ge41": "Ge49 2.44, Ge56 2.44, Ge36 2.44, Ge33 2.47", "Ge49": "F81 1.74, F80 1.76, Ge42 2.44, Ge41 2.44"}, "loewdin_charges_e": {"Ge41": -0.05, "Ge49": 1.04, "mean of all atoms": 0.03}, "gap_eV": {"r²SCAN+rVV10": 1.47, "HSE06-D3(BJ)": 1.87}, "band_edges_from_the_vacuum_eV": {"r²SCAN+rVV10": {"highest_filled": -5.26, "lowest_empty": -3.79}, "HSE06-D3(BJ)": {"highest_filled": -5.45, "lowest_empty": -3.58}}, "dipole_e_Å": -0.25}, {"state": "the arriving gas", "is": "an atom of F", "bonded_neighbours_Å": {"F83": "none"}, "loewdin_charges_e": {"F83": 0.0, "mean of all atoms": 0.0}, "moments_muB": {"molecule": 1.0, "F83": 1.0}}, {"state": "the path's start", "is": "a minimum", "energy_eV": -2.89, "lengths_Å": {"Ge49–F83": 3.17, "Ge49–Ge41": 2.49}, "stiff_vibrations_per_cm": [2071], "bonded_neighbours_Å": {"Ge41": "Ge36 2.46, Ge33 2.49, Ge49 2.49, Ge56 2.50", "Ge49": "F81 1.73, F80 1.76, Ge42 2.45, Ge41 2.49", "F83": "Ge56 1.81"}, "loewdin_charges_e": {"Ge41": -0.04, "Ge49": 1.06, "F83": -0.52, "mean of all atoms": 0.03}, "gap_eV": {"r²SCAN+rVV10": 0.0, "HSE06-D3(BJ)": 0.0}, "dipole_e_Å": -0.47, "other_bonds_since_the_reactants": "Ge56–F83 formed"}, {"state": "the saddle", "is": "a saddle", "energy_eV": -2.7, "lengths_Å": {"Ge49–F83": 2.25, "Ge49–Ge41": 2.5}, "angles_deg": {"Ge41–Ge49–F83": 72}, "imaginary_wavenumber_per_cm": 135, "stiff_vibrations_per_cm": [2089], "bonded_neighbours_Å": {"Ge41": "Ge36 2.44, Ge33 2.45, Ge56 2.46, Ge49 2.50", "Ge49": "F80 1.74, F81 1.75, F83 2.25, Ge41 2.50, Ge42 2.56", "F83": "Ge56 1.98, Ge49 2.25"}, "loewdin_charges_e": {"Ge41": 0.0, "Ge49": 1.16, "F83": -0.51, "mean of all atoms": 0.03}, "gap_eV": {"r²SCAN+rVV10": 0.0, "HSE06-D3(BJ)": 0.0}, "dipole_e_Å": -0.45, "other_bonds_since_the_reactants": "Ge56–F83 formed"}, {"state": "intermediate 1", "is": "a minimum", "energy_eV": -3.26, "lengths_Å": {"Ge49–F83": 1.77, "Ge49–Ge41": 2.65}, "stiff_vibrations_per_cm": [2097], "bonded_neighbours_Å": {"Ge41": "Ge36 2.44, Ge56 2.47, Ge33 2.47, Ge49 2.65", "Ge49": "F80 1.75, F83 1.77, F81 1.77, Ge42 2.64, Ge41 2.65", "F83": "Ge49 1.77"}, "loewdin_charges_e": {"Ge41": -0.01, "Ge49": 1.3, "F83": -0.5, "mean of all atoms": 0.03}, "gap_eV": {"r²SCAN+rVV10": 0.0, "HSE06-D3(BJ)": 0.0}, "dipole_e_Å": -0.54}, {"state": "the path's end", "is": "a minimum", "energy_eV": -3.2, "lengths_Å": {"Ge49–F83": 1.74, "Ge49–Ge41": 3.12}, "stiff_vibrations_per_cm": [2077], "bonded_neighbours_Å": {"Ge41": "Ge36 2.43, Ge56 2.44, Ge33 2.46", "Ge49": "F81 1.74, F83 1.74, F80 1.75, Ge42 2.47", "F83": "Ge49 1.74"}, "loewdin_charges_e": {"Ge41": 0.02, "Ge49": 1.39, "F83": -0.47, "mean of all atoms": 0.03}, "moments_muB": {"cell": 1.0, "Ge41": 0.41}, "gap_eV": {"r²SCAN+rVV10": 0.4, "HSE06-D3(BJ)": 0.71}, "dipole_e_Å": -0.41}]}, "structures": {"about": "Positions in Å of the reacting groups and the atoms that hold them, with the vacuum along +z. The minima and saddles are r²SCAN+rVV10's. The slab is periodic in its plane, so two bonded atoms may be printed a cell apart.", "the path's start": "Ge33 2.78 5.64 12.72; Ge36 5.68 2.84 12.56; Ge41 4.20 4.10 14.06; Ge42 7.19 7.10 13.95; Ge49 5.59 5.79 15.25; Ge56 3.80 2.31 15.76; F80 4.36 6.97 15.70; F81 6.30 5.53 16.81; F83 5.15 3.02 16.73", "the saddle": "Ge33 2.76 5.69 12.64; Ge36 5.71 2.83 12.50; Ge41 4.20 4.15 13.88; Ge42 7.09 7.04 14.04; Ge49 5.70 5.41 15.44; Ge56 3.69 2.43 15.57; F80 4.69 6.34 16.50; F81 7.11 5.10 16.43; F83 5.18 3.44 16.41", "the path's end": "Ge33 2.80 5.67 12.68; Ge36 5.71 2.85 12.49; Ge41 4.28 4.17 13.94; Ge42 7.18 7.10 13.97; Ge49 5.77 6.20 15.78; Ge56 3.38 2.33 15.26; F80 4.06 6.57 15.77; F81 6.21 7.22 17.13; F83 5.87 4.66 16.57"}, "notes_on_the_results": {"doubts": ["Ge49–Ge41 parted between intermediate 1 and the path's end, where no saddle was located, so the saddles given are those of other parts of the step.", "One of the potential's lowest adsorbed complexes reacted as DFT relaxed it, by this step or another, so there may be a way with no barrier.", "In the path's start, the saddle and intermediate 1 the total moment doesn't fit the number of electrons, since levels are partly filled over the k-points. That is no true spin state of one reacting site.", "The program warned of the electronic state or energy of the path's end (changed spin)."]}, "run_times": ["r²SCAN+rVV10 relaxation, with the learned potential PET-MAD choosing the steps, 6 runs (80 to 83 atoms): 64 to 4,199 s each on 16 vCPUs (AMD EPYC, Intel Xeon).", "r²SCAN+rVV10 single point, with a search for lower electronic states, 10 runs (80 to 83 atoms): 145 to 691 s each on 16 vCPUs (AMD EPYC, Intel Xeon, Intel Xeon 6975P-C, Intel Xeon Platinum 8488C).", "search for the lowest product with the learned potential PET-MAD and D3(BJ), 2 runs (82 to 83 atoms): 115 to 234 s each on 16 vCPUs (AMD EPYC, Intel Xeon).", "r²SCAN+rVV10 relaxation of a molecule in the DFT code, with the learned potential PET-MAD choosing the steps, 2 runs (1 to 2 atoms): 11 to 19 s each on 8 vCPUs (AMD EPYC).", "r²SCAN+rVV10 single point of a molecule in the DFT code, with a search for lower electronic states, 2 runs (1 to 2 atoms): 17 to 22 s each on 8 vCPUs (AMD EPYC).", "relaxations with the learned potential PET-MAD and D3(BJ) (82 atoms): 157 s on 8 vCPUs (AMD EPYC).", "search for the step's paths with the learned potential PET-MAD and D3(BJ) (83 atoms): 1,052 s on 16 vCPUs (Intel Xeon).", "starts for a second search with the learned potential PET-MAD and D3(BJ) (83 atoms): 195 s on 8 vCPUs (AMD EPYC).", "searches for saddles and their ends with a learned potential, and not DFT (83 atoms): 65 s on one shared H100.", "single points on a second search's paths with the learned potential PET-MAD and D3(BJ) (83 atoms): 61 s on 4 vCPUs (AMD EPYC).", "r²SCAN+rVV10 search for saddles and their ends in the DFT code, with the learned potential PET-MAD choosing the steps, 2 runs (83 atoms): 4,102 to 36,032 s each on 16 vCPUs (Intel Xeon).", "first guesses at the step's saddles with the learned potential PET-MAD and D3(BJ) (83 atoms): 228 s on 16 vCPUs (AMD EPYC).", "relaxations with a learned potential, and not DFT (83 atoms): 33 s on one shared H100.", "checks of the proposed structures with the learned potential PET-MAD and D3(BJ) (83 atoms): 14 s on 8 vCPUs (Intel Xeon).", "rev-vdW-DF2 single point of a molecule in the DFT code, with a search for lower electronic states (1 atoms): 17 s on 8 vCPUs (AMD EPYC).", "RPBE single point of a molecule in the DFT code, with a search for lower electronic states (1 atoms): 8 s on 8 vCPUs (AMD EPYC).", "HSE06-D3(BJ) single point of a molecule in the DFT code, with a search for lower electronic states (1 atoms): 10 s on 8 vCPUs (AMD EPYC).", "rev-vdW-DF2 single point, with a search for lower electronic states (82 atoms): 76 s on 16 vCPUs (AMD EPYC).", "RPBE single point, with a search for lower electronic states (82 atoms): 125 s on 16 vCPUs (AMD EPYC 9755).", "HSE06-D3(BJ) single point, with a search for lower electronic states (82 atoms): 29 s on one H100.", "rev-vdW-DF2 single points on 4 structures in the DFT code, with a search for lower electronic states (83 atoms): 591 s on 16 vCPUs (Intel Xeon).", "RPBE single points on 4 structures in the DFT code, with a search for lower electronic states (83 atoms): 362 s on 16 vCPUs (AMD EPYC).", "HSE06-D3(BJ) single points on 4 structures in the DFT code, with a search for lower electronic states (83 atoms): 121 s on one H100.", "r²SCAN+rVV10 force constants by finite differences in the DFT code, 5 runs (82 to 83 atoms): 704 to 1,865 s each on 16 vCPUs (AMD EPYC).", "r²SCAN+rVV10 force constants by finite differences in the DFT code (1 atoms): 24 s on 8 vCPUs (AMD EPYC).", "search for open lines to the bond with the learned potential PET-MAD and D3(BJ) (83 atoms): 346 s on 16 vCPUs (Intel Xeon).", "r²SCAN+rVV10 search for a direct attack in the DFT code, with the learned potential PET-MAD choosing the steps, 5 runs (83 atoms): 1,942 to 3,448 s each on 16 vCPUs (AMD EPYC, AMD EPYC 9755, Intel Xeon).", "search for an intact product with the learned potential PET-MAD and D3(BJ) (83 atoms): 208 s on 16 vCPUs (Intel Xeon).", "single points of a molecule or a capped cluster in HSE06-D3(BJ), ωB97M-V, r²SCAN+rVV10, in a triple-zeta basis, in the DFT code, 2 runs (27 to 28 atoms): 39 to 97 s each on 16 vCPUs (Intel Xeon, Intel Xeon Platinum 8375C).", "single points of a molecule or a capped cluster in HSE06-D3(BJ), ωB97M-V, r²SCAN+rVV10, in a triple-zeta basis, in the DFT code (1 atoms): 3 s on 8 vCPUs (AMD EPYC)."]}